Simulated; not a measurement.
{"formula": "FePuF5", "space_group": "C2/c", "property": "effective masses", "method": {"name": "r²SCAN+U without spin–orbit coupling or phonons, as the bare bands' conductivity masses, averaged over each edge's carriers at 300 K", "program": "The DFT code and BoltzTraP2 26.3.1"}, "notes": ["A carrier's mass is the harmonic mean over directions.", "The distance to the next band is the least at one k-point, among the states within 0.1 eV of the edge.", "The masses are averaged over magnetic domains.", "The moments are held in their order, which a real crystal may have lost at 300 K. Another order, even of nearly the same energy, can halve or double a heavy mass.", "Values are capped at 50 mₑ. A heavier mass is only rough, and the interpolation's noise can make it far too light.", "These masses can depend strongly on the U, and with the same U two codes differed by a quarter in one of our tests. Real carriers in such a crystal may hop as small polarons, which are left out.", "In reality an actinide's 5f bands are much changed by spin–orbit coupling and by correlation, which are left out, so the figures for any edge that is made of them are only a rough guide.", "The remaining notes are on the crystal's structure and ground state.", "A partly filled 5f shell has several states in r²SCAN, and a calculation can end in one that is up to 0.1 eV per atom above the lowest, with another gap and another ranking of the magnetic orders.", "r²SCAN puts the filled 5f levels of plutonium too high and the empty ones too low, so the real gap may be much wider than r²SCAN's, as it was by 1.5 to 2 eV in our tests of three dioxides.", "With spin–orbit coupling a gap in r²SCAN+U is usually too narrow, so it needn't be nearer the real one than the gap without.", "r²SCAN+U can choose the wrong magnetic order, or give one to a crystal that really has none."], "caution": "Some of these results are doubtful; see the notes after them.", "structure": {"cell": {"a": 9.318, "b": 6.837, "c": 7.925, "beta": 115.25}, "sites": [["Fe", "4a", 0, 0, 0], ["Pu", "4e", 0, 0.4524, 0.25], ["F", "4e", 0, 0.1055, 0.25], ["F", "8f", 0.0135, 0.3114, 0.9736], ["F", "8f", 0.2336, 0.0256, 0.6232]], "relaxed_in": "r²SCAN+U (U = 2.5 eV on Fe)", "starting_structure": "a calculated one from the Alexandria database"}, "values": {"electron_mass_mₑ": "over 50", "electron_masses_by_direction_mₑ": {"along c": "over 50", "along b": "over 50", "normal to the bc plane": "over 50"}, "electron_density_of_states_mass_mₑ": 35, "effective_density_of_conduction_states_at_300_K_per_cm3": 5.1e+21, "distance_to_the_next_conduction_band_of_its_spin_eV": 0.0, "hole_mass_mₑ": "over 50", "hole_masses_by_direction_mₑ": {"at 3° from a": "over 50", "along b": "over 50", "at 3° from the normal to the ab plane": "over 50"}, "hole_density_of_states_mass_mₑ": 49, "effective_density_of_valence_states_at_300_K_per_cm3": 8.5e+21, "distance_to_the_next_valence_band_of_its_spin_eV": 0.0}, "ground_state": {"method": "r²SCAN+U", "program": "dft", "energy_above_hull_meV_per_atom": 92, "magnetic_order": "antiferromagnetic"}, "notes_on_the_results": {"notes": ["Electrons: 93 mₑ along c, 460 along b and 13000 normal to the bc plane, with a harmonic mean of 230. Their density-of-states mass, with all bands and valleys, is 34.7 mₑ. At the edge's own wavevector, the next band of its spin lies 0.01 eV higher. Among the states within 0.1 eV of the edge, that vertical distance falls to zero.", "Holes: 28000 mₑ at 3° from a, 32000 along b and 46000 at 3° from the normal to the ab plane, with a harmonic mean of 34000. Their density-of-states mass, with all bands and valleys, is 48.7 mₑ. Two bands of one spin meet at the edge, to within 5 meV.", "The gap of these bands, 1.24 eV, is well under HSE06's, 3.42, so their edges may be other states than the real ones, or have other shapes.", "The magnetic cell is twice as large as the crystal's primitive cell. That folds the bands, so the next band can be the same one, brought from another wavevector.", "A check of the slopes at some points suggests that the interpolation makes the electrons about 8% too heavy.", "The remaining notes are on the crystal's structure and ground state.", "The ground state's moments on plutonium are the spins alone, without the orbital moments that spin–orbit coupling brings. The real moments on plutonium, and their order, may be quite different, or they may vanish.", "The ground state's band edges weren't searched for again with spin–orbit coupling, so its gap with that may be too wide."], "on_the_method": {"known_error": "We have no test on magnets or on bands as narrow as its electrons' and holes', whose masses depend strongly on the functional and the U, and whose real carriers often hop as small polarons."}}, "run_times": {"this_property": ["r²SCAN+U single point with band energies, 5 runs (28 atoms, 96 k-points, spin-polarised): from 2.5 min (bands at 1 k-point) to 8.2 min (bands at 320 k-points) on 16 vCPUs (Intel Xeon), summing to 22 min.", "BoltzTraP2, band interpolation and Boltzmann transport (28 atoms, 24 bands, 61 irreducible k-points): 7 s on 4 vCPUs (Intel Xeon).", "Together these used 5.8 vCPU-hours."]}}